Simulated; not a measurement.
{"material": "amorphous Zr₀.₉Dy₀.₁O₁.₉₅ on 4H-SiC", "family": "amorphous insulators on GaN and silicon carbide", "design": {"channel": "4H-SiC", "host": "Zr", "guest": "Dy", "share": 0.1, "nitrogen": 0}, "what": "one cell of amorphous Zr₀.₉Dy₀.₁O₁.₉₅", "formula": "Dy4Zr31O68", "method": "Quenched from the melt with the learned potential PET-MAD, which also gave the vibrations, and relaxed with its cell in r²SCAN (our DFT code). The gap with vibrations is from one snapshot, so its difference from the gap at rest is noisy. A gap is at Γ. It passes over one filled level for every 20 anions, and up to as many empty ones that are spread over fewer than ten atoms. The optical permittivity is from r²SCAN in VASP.", "check_against_measurements": {"summary": "Barriers for holes were compared with 18 photoemission values from three groups, mostly of simple oxides on GaN. A change of insulator within one group's values was 0.63 eV off, against 1.03 eV for predicting no change, but among the metal oxides alone it was hardly better than predicting no change. Barriers for electrons failed the same check (1.6 eV off, no better than no change), and oxynitrides, the interface's own dipole and the other properties are unchecked.", "properties": {"barrier for holes": {"bar": "missed, with an error in a change of 0.63 eV, where 0.5 was allowed and predicting no change gives 1.03", "least_change_taken_as_resolved": "0.65 eV"}}, "failed": {"barrier for electrons": "an error in a change of 1.63 eV, against a bar of 0.50 and 1.60 for predicting no change"}}, "known_limit": "Against 12 measured cases on GaN and SiC, ten of this method's conduction edges were within about 0.8 eV, as often high as low. MgO's was about 3 eV too low, and that of an oxide of Al and Ti 1.5 eV too high. So a change in the barrier for electrons between insulators was no better than predicting none. Where our DFT code holds a lanthanide's 4f shell in the core, it uses pslibrary's PAW files with an added f projector. That projector was set by agreement with VASP, so a repeat in VASP isn't wholly independent.", "caveats": ["The learned potential treated Dy as Y. DFT has Dy with its 4f shell in the core, so the edges leave out any 4f levels.", "By our own rule, a cell is partly crystallised if its cations' strongest Bragg peak is over half a perfect crystal's. Glassy ones have 0.15 to 0.4 of it, and some lie between.", "The hybrid's gaps of these glasses can miss those of real films by about 2 eV either way. Silica's is 9.9 eV against a measured 8.9 (Afanas'ev and Stesmans, 2000), and MgO's barriers on GaN are 2.3 eV for holes and 0.1 for electrons, against a measured 1.2 and 2.8 (Supardan and colleagues, 2019)."], "quench_ps": 13.8, "partly_crystallised": false, "density_g_cm3": 5.559, "optical_permittivity_zz": 4.384, "gap_ev": {"r2scan": 4.317, "hse06": 5.399, "dielectric_dependent_pbe0": 5.957, "dielectric_dependent_pbe0_with_vibrations": 5.773}, "cations": {"Dy": {"anions_around": 7.5, "median_bond_angstrom": 2.352}, "Zr": {"anions_around": 6.548, "median_bond_angstrom": 2.131}}, "largest_force_left_ev_angstrom": 0.06, "structure_from_learned_potential": {"lattice_angstrom": [[11.065, 0.0, 0.0], [0.0, 11.065, 0.0], [0.0, 0.0, 11.065]], "sites_fractional": [["Dy", 0.6296, 0.2329, 0.1507], ["O", 0.2748, 0.2392, 0.8554], ["Zr", 0.2035, 0.2908, 0.0196], ["Zr", 0.2075, 0.8854, 0.8984], ["Zr", 0.8943, 0.6963, 0.9611], ["Zr", 0.0128, 0.8125, 0.4281], ["O", 0.6993, 0.3964, 0.8351], ["O", 0.7827, 0.5608, 0.638], ["O", 0.7699, 0.7582, 0.8168], ["O", 0.8034, 0.7173, 0.1453], ["O", 0.5553, 0.5942, 0.8263], ["O", 0.9461, 0.5501, 0.8316], ["Zr", 0.5214, 0.4256, 0.9222], ["O", 0.5958, 0.9967, 0.5566], ["Zr", 0.7327, 0.2056, 0.8409], ["O", 0.3812, 0.8459, 0.5605], ["O", 0.0993, 0.4203, 0.9458], ["Zr", 0.647, 0.6894, 0.6976], ["O", 0.0766, 0.1474, 0.5989], ["Zr", 0.1194, 0.2993, 0.4684], ["Dy", 0.9559, 0.0033, 0.6634], ["Zr", 0.4677, 0.9664, 0.6705], ["O", 0.0583, 0.7174, 0.2724], ["O", 0.7208, 0.2399, 0.655], ["O", 0.1091, 0.9277, 0.0476], ["O", 0.2298, 0.1675, 0.3936], ["Zr", 0.4083, 0.6837, 0.4001], ["O", 0.8779, 0.8507, 0.5659], ["O", 0.333, 0.5274, 0.8646], ["O", 0.9056, 0.2731, 0.835], ["O", 0.0911, 0.0278, 0.8246], ["Zr", 0.7938, 0.8977, 0.1747], ["O", 0.1089, 0.9457, 0.3464], ["O", 0.1041, 0.4522, 0.3732], ["Zr", 0.255, 0.9762, 0.4544], ["Zr", 0.969, 0.5323, 0.6487], ["O", 0.5773, 0.2418, 0.9464], ["O", 0.2477, 0.338, 0.1954], ["O", 0.3428, 0.5469, 0.3186], ["Zr", 0.501, 0.9139, 0.1642], ["Zr", 0.702, 0.5736, 0.4392], ["O", 0.5425, 0.8238, 0.7817], ["Zr", 0.9182, 0.2222, 0.198], ["O", 0.7613, 0.2192, 0.2997], ["O", 0.7991, 0.2481, 0.0399], ["Zr", 0.3267, 0.4652, 0.6893], ["O", 0.2415, 0.7676, 0.4148], ["O", 0.8308, 0.0359, 0.8367], ["O", 0.48, 0.3697, 0.7361], ["O", 0.0254, 0.612, 0.0563], ["Zr", 0.8233, 0.2482, 0.4791], ["Zr", 0.0046, 0.5444, 0.2574], ["O", 0.5609, 0.5542, 0.5757], ["O", 0.6405, 0.9086, 0.289], ["O", 0.663, 0.9881, 0.0614], ["O", 0.7023, 0.3916, 0.4751], ["O", 0.7804, 0.548, 0.9994], ["Zr", 0.6865, 0.9112, 0.8946], ["O", 0.8297, 0.0736, 0.5185], ["O", 0.0386, 0.2005, 0.0464], ["O", 0.3329, 0.5969, 0.5641], ["Zr", 0.1489, 0.5969, 0.9046], ["Zr", 0.4124, 0.4417, 0.1918], ["O", 0.4844, 0.0969, 0.1458], ["O", 0.8652, 0.8757, 0.3392], ["O", 0.5912, 0.5989, 0.2976], ["O", 0.4678, 0.5783, 0.0519], ["O", 0.5904, 0.7718, 0.0281], ["O", 0.942, 0.4021, 0.1544], ["Zr", 0.2152, 0.7269, 0.6162], ["O", 0.5872, 0.0488, 0.817], ["Zr", 0.3346, 0.1697, 0.2423], ["Dy", 0.208, 0.8265, 0.201], ["O", 0.3887, 0.8995, 0.0023], ["Zr", 0.9067, 0.4013, 0.9595], ["O", 0.6028, 0.4256, 0.1133], ["Zr", 0.646, 0.407, 0.6591], ["O", 0.3398, 0.0828, 0.5894], ["O", 0.4115, 0.7693, 0.2363], ["O", 0.6582, 0.7491, 0.5145], ["Zr", 0.6518, 0.6108, 0.1167], ["O", 0.253, 0.7161, 0.0108], ["O", 0.2944, 0.7583, 0.785], ["Zr", 0.4304, 0.7115, 0.9257], ["O", 0.8634, 0.8789, 0.9952], ["O", 0.3483, 0.9811, 0.2919], ["O", 0.0614, 0.7611, 0.8591], ["O", 0.1269, 0.8954, 0.583], ["O", 0.1549, 0.5562, 0.7149], ["O", 0.9569, 0.3709, 0.5665], ["O", 0.3888, 0.3485, 0.025], ["Dy", 0.424, 0.1134, 0.9463], ["O", 0.2671, 0.1262, 0.0783], ["O", 0.9788, 0.2309, 0.3708], ["Zr", 0.7326, 0.9181, 0.4681], ["O", 0.3238, 0.0083, 0.8032], ["O", 0.4711, 0.2937, 0.2756], ["O", 0.8655, 0.5768, 0.3674], ["Zr", 0.2186, 0.1465, 0.7123], ["O", 0.0455, 0.6657, 0.5484], ["O", 0.2343, 0.3262, 0.6197], ["Zr", 0.9768, 0.0387, 0.979], ["O", 0.9056, 0.043, 0.155]]}, "structure_after_r2scan": {"lattice_angstrom": [[11.285, -0.077, 0.144], [-0.077, 11.203, 0.258], [0.144, 0.258, 10.797]], "sites_fractional": [["Dy", 0.6276, 0.2309, 0.1486], ["O", 0.2656, 0.2595, 0.8351], ["Zr", 0.2067, 0.2944, 0.013], ["Zr", 0.2144, 0.8863, 0.9032], ["Zr", 0.8934, 0.7109, 0.9567], ["Zr", 0.0047, 0.7951, 0.4289], ["O", 0.6811, 0.4123, 0.8175], ["O", 0.7819, 0.5606, 0.6383], ["O", 0.7686, 0.7706, 0.8169], ["O", 0.7949, 0.7226, 0.1332], ["O", 0.5453, 0.5992, 0.8326], ["O", 0.948, 0.5729, 0.8372], ["Zr", 0.521, 0.4252, 0.9191], ["O", 0.5944, 0.9985, 0.5458], ["Zr", 0.7556, 0.2359, 0.8397], ["O", 0.3757, 0.8454, 0.5653], ["O", 0.0977, 0.4276, 0.9617], ["Zr", 0.651, 0.6919, 0.7044], ["O", 0.0793, 0.1371, 0.5936], ["Zr", 0.119, 0.29, 0.4536], ["Dy", 0.9581, 0.9973, 0.6641], ["Zr", 0.4665, 0.9662, 0.6643], ["O", 0.0712, 0.711, 0.2701], ["O", 0.7199, 0.2526, 0.6496], ["O", 0.1174, 0.9252, 0.0589], ["O", 0.2222, 0.1525, 0.3831], ["Zr", 0.4206, 0.6621, 0.4213], ["O", 0.8812, 0.8549, 0.5652], ["O", 0.3218, 0.5182, 0.8796], ["O", 0.9041, 0.3424, 0.8123], ["O", 0.095, 0.0273, 0.8256], ["Zr", 0.79, 0.8972, 0.1702], ["O", 0.1131, 0.9242, 0.3491], ["O", 0.1104, 0.4481, 0.3607], ["Zr", 0.2514, 0.9627, 0.4594], ["Zr", 0.9595, 0.5114, 0.6616], ["O", 0.5932, 0.2409, 0.9401], ["O", 0.2507, 0.3339, 0.1914], ["O", 0.3751, 0.5201, 0.3421], ["Zr", 0.5018, 0.9063, 0.1662], ["Zr", 0.7191, 0.5939, 0.4386], ["O", 0.5444, 0.8238, 0.7752], ["Zr", 0.9139, 0.2232, 0.1946], ["O", 0.7584, 0.2182, 0.2988], ["O", 0.8056, 0.2672, 0.0307], ["Zr", 0.3029, 0.4428, 0.7088], ["O", 0.2495, 0.7419, 0.4259], ["O", 0.8275, 0.061, 0.8273], ["O", 0.4706, 0.3757, 0.7312], ["O", 0.009, 0.605, 0.0598], ["Zr", 0.8212, 0.2547, 0.4781], ["Zr", 0.0061, 0.5471, 0.2585], ["O", 0.5637, 0.569, 0.5609], ["O", 0.6428, 0.9172, 0.2881], ["O", 0.6608, 0.9797, 0.0526], ["O", 0.7131, 0.4093, 0.4621], ["O", 0.7756, 0.555, 0.995], ["Zr", 0.6862, 0.9283, 0.881], ["O", 0.8302, 0.0783, 0.5263], ["O", 0.0412, 0.2024, 0.0445], ["O", 0.3369, 0.5847, 0.5894], ["Zr", 0.1462, 0.6034, 0.912], ["Zr", 0.4101, 0.4272, 0.1961], ["O", 0.485, 0.0902, 0.1353], ["O", 0.8635, 0.8664, 0.3341], ["O", 0.6115, 0.6124, 0.2969], ["O", 0.4589, 0.5692, 0.0613], ["O", 0.5762, 0.7685, 0.0308], ["O", 0.9285, 0.4053, 0.1704], ["Zr", 0.21, 0.712, 0.6182], ["O", 0.5715, 0.0458, 0.8102], ["Zr", 0.3341, 0.1555, 0.234], ["Dy", 0.2246, 0.815, 0.2102], ["O", 0.3793, 0.8908, 0.0107], ["Zr", 0.9098, 0.4311, 0.9755], ["O", 0.5979, 0.4225, 0.1123], ["Zr", 0.6316, 0.4111, 0.6423], ["O", 0.3372, 0.0784, 0.5806], ["O", 0.4224, 0.7614, 0.2542], ["O", 0.6711, 0.7596, 0.5215], ["Zr", 0.6441, 0.611, 0.1121], ["O", 0.2487, 0.7062, 0.0269], ["O", 0.2855, 0.7508, 0.7957], ["Zr", 0.4237, 0.7064, 0.9333], ["O", 0.8724, 0.8919, 0.9864], ["O", 0.3477, 0.971, 0.2894], ["O", 0.0635, 0.7696, 0.8715], ["O", 0.1268, 0.8804, 0.5894], ["O", 0.1463, 0.5432, 0.7248], ["O", 0.9569, 0.3634, 0.5543], ["O", 0.3984, 0.3227, 0.0185], ["Dy", 0.4303, 0.1242, 0.9392], ["O", 0.2644, 0.1266, 0.0677], ["O", 0.9762, 0.2245, 0.3654], ["Zr", 0.7391, 0.9289, 0.4667], ["O", 0.324, 0.0151, 0.806], ["O", 0.4683, 0.275, 0.274], ["O", 0.8862, 0.6069, 0.3803], ["Zr", 0.2183, 0.144, 0.704], ["O", 0.039, 0.6552, 0.5618], ["O", 0.2288, 0.3174, 0.6018], ["Zr", 0.9955, 0.0334, 0.991], ["O", 0.8938, 0.0479, 0.1527]]}, "run_times": ["r²SCAN and HSE06 on the channel's crystal in our DFT code (8 atoms): 8 s on 16 vCPUs (Intel Xeon).", "melt, quench and vibrations of the glass with PET-MAD, 6 runs (103 atoms): 957 to 1,817 s each on 4 vCPUs (AMD EPYC, Intel Xeon).", "r²SCAN relaxation of the glass in our DFT code, 6 runs (103 atoms): 109 to 394 s each on 16 vCPUs (AMD EPYC, Intel Xeon).", "levels of the glass in our DFT code, once with HSE06 and twice with dielectric-dependent PBE0, 6 runs (103 atoms): 258 to 409 s each on 16 vCPUs (AMD EPYC, Intel Xeon).", "melt and quench of the insulator on the channel with PET-MAD, 10 runs (283 atoms): 1,146 to 1,542 s each on 16 vCPUs (AMD EPYC).", "r²SCAN relaxation of the stack in our DFT code, 10 runs (379 atoms): 193 to 1,032 s each on 16 vCPUs (AMD EPYC, Intel Xeon)."]}